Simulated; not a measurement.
{"formula": "PtAsSe", "space_group": "P2_13", "property": "plasma frequency and Fermi velocity", "method": {"name": "r²SCAN", "program": "The DFT code and BoltzTraP2 26.3.1", "known_error": "In our tests on 28 metals, its plasma frequencies missed the measured ones by 13% in the median and were mostly too high, most of all in the magnets Fe and FeSn, at 1.7 and 2.6 times the measured."}, "notes": ["BoltzTraP2 interpolated the bands from 902 irreducible k-points. The sums over the Fermi surface are at 300 K, without spin–orbit coupling. The plasma frequency is Drude's, unscreened. All electrons are taken to have one mean free path λ, which isn't calculated. Correlations that make electrons heavier are left out."], "values": {"plasma_frequency_eV": 3.98, "rms_fermi_velocity_1e5_m_per_s": 4.64, "resistivity_times_mean_free_path_1e-16_ohm_m2": 15.4}, "structure": {"cell": {"a": 6.14}, "sites": [["Pt", "4a", 0.0095, 0.0095, 0.0095], ["As", "4a", 0.6169, 0.6169, 0.6169], ["Se", "4a", 0.3847, 0.3847, 0.3847]], "relaxed_in": "r²SCAN", "starting_structure": "a calculated one from the Alexandria database"}, "ground_state": {"method": "r²SCAN", "program": "dft", "energy_above_hull_meV_per_atom": 91, "magnetic_order": "none"}, "notes_on_the_results": {"notes": ["On their own k-mesh, these sums have 0.54 states per eV and atom at the Fermi level."]}, "run_times": {"this_property": ["r²SCAN single point with band energies (12 atoms, 250 k-points, bands at 35 k-points): 33 s on 4 vCPUs (Intel Xeon).", "r²SCAN single point with band energies, 8 runs (12 atoms, 250 k-points): from 12 s (bands at 152 k-points) to 2.0 min (bands at 902 k-points) on 16 vCPUs, summing to 5.2 min.", "BoltzTraP2, band interpolation and Boltzmann transport, 5 runs (12 atoms, 4 bands): from 4 s (35 irreducible k-points) to 13 s (902 irreducible k-points) on 4 vCPUs (AMD EPYC), summing to 31 s.", "Together these used 88 vCPU-minutes."]}}